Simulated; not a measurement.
{"formula": "Y2O2(SO4)", "space_group": "C2/c", "property": "elastic stiffness", "method": {"name": "r²SCAN, from the stresses under strains of about 1% with the atoms relaxed, at 0 K", "program": "dft", "known_error": "In our tests of r²SCAN on semiconductors and insulators without moments, the bulk modulus was typically 6% from the measured one (167 crystals), and the shear modulus 4%, mostly too high (57)."}, "notes": ["The constants are the independent ones, in Voigt's notation, with x along a and y in the plane of a and b.", "The first three moduli are a polycrystal's, as Hill's means of Reuss's and Voigt's bounds, and they give the sound speeds and the Debye temperature. The hydrostatic bulk modulus is a single crystal's, in the limit of zero pressure. The minimum conductivity is Cahill's estimate of what vibrations alone would carry in the same solid fully disordered, at high temperature, and isn't the crystal's.", "An elastically stable crystal can still have unstable vibrations.", "The remaining notes are on the crystal's structure and ground state.", "The gap in r²SCAN is typically 20 to 30% too narrow, by our tests."], "values": {"bulk_modulus_GPa": 132, "shear_modulus_GPa": 52.4, "young_modulus_GPa": 139, "poisson_ratio": 0.32, "elastically_stable": true, "elastic_constants_GPa": {"C11": 180, "C12": 110, "C13": 95.0, "C22": 222, "C23": 84.0, "C33": 207, "C44": 82.3, "C55": 45.5, "C66": 42.7, "C15": -11.4, "C25": 12.9, "C35": 4.0, "C46": -2.0}, "density_g_per_cm3": 4.79, "hydrostatic_bulk_modulus_GPa": 131, "bulk_modulus_bounds_GPa": [131, 132], "shear_modulus_bounds_GPa": [49.4, 55.4], "universal_anisotropy_index": 0.61, "bulk_over_shear_modulus": 2.51, "young_moduli_along_x_y_z_GPa": [102, 143, 151], "linear_compressibilities_along_x_y_z_per_TPa": [2.86, 2.08, 2.68], "longitudinal_sound_speed_km_per_s": 6.48, "transverse_sound_speed_km_per_s": 3.31, "mean_sound_speed_km_per_s": 3.71, "debye_temperature_K": 485, "minimum_lattice_thermal_conductivity_W_per_m_K": 1.4}, "measured": ["Measured: Debye temperature 360 K (powder, calorimetric, common value for Y, La and Eu compounds, +/-50 K, heat-pulse calorimetry)."], "structure": {"cell": {"a": 13.374, "b": 4.154, "c": 8.022, "beta": 108.01}, "sites": [["Y", "8f", 0.1718, 0.0092, 0.0847], ["S", "4e", 0, 0.4443, 0.25], ["O", "8f", 0.0002, 0.2322, 0.3996], ["O", "8f", 0.095, 0.3557, 0.7986], ["O", "8f", 0.2453, 0.4807, 0.623]], "relaxed_in": "r²SCAN", "starting_structure": "a calculated one from the Open Quantum Materials Database"}, "ground_state": {"method": "r²SCAN", "program": "dft", "energy_above_hull_meV_per_atom": 0, "magnetic_order": "none"}, "run_times": {"this_property": ["r²SCAN relaxation in a fixed cell for the elastic constants, 9 runs (18 atoms, 108 k-points): from 9 s (2 steps) to 23 s (6 steps) on 16 vCPUs (AMD EPYC), summing to 2.5 min."]}}